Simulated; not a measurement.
{"formula": "Ca5Sb3Br", "space_group": "P6_3/mcm", "property": "electric field gradients and quadrupole couplings", "method": {"name": "r²SCAN+rVV10", "program": "dft", "known_error": "In our tests on 74 crystals, 83 quadrupole couplings of various elements lay typically 10% from the measured ones, and within 25% four times in five, though small ones can be far off."}, "notes": ["The gradients are for atoms at rest. Vzz is the tensor's principal value of largest size. A coupling is the size of eQVzz/h, for the isotope's tabulated quadrupole moment Q (Stone, IAEA, INDC(NDS)-0833, 2021). A site's number counts its element's sites in the structure's order.", "Spin–orbit coupling is left out, which can move the gradients at and beside Sb. In our tests it moved some heavy elements' by next to nothing, and Bi's in Bi₂Se₃ by over half."], "caution": "The crystal's structure or ground state is in some doubt; see the notes after the results.", "values": {"sites": {"Ca1": {"Vzz_1e21_V_per_m2": 0.27, "asymmetry": 0.0, "isotope": "43Ca", "quadrupole_coupling_size_MHz": 0.27, "highest_NQR_line_MHz": 0.058}, "Ca2": {"Vzz_1e21_V_per_m2": 2.28, "asymmetry": 0.52, "isotope": "43Ca", "quadrupole_coupling_size_MHz": 2.24, "highest_NQR_line_MHz": 0.468}, "Sb": {"Vzz_1e21_V_per_m2": -8.84, "asymmetry": 0.07, "isotope": "121Sb", "quadrupole_coupling_size_MHz": 116, "highest_NQR_line_MHz": 34.8}, "Br": {"Vzz_1e21_V_per_m2": 1.52, "asymmetry": 0.0, "Vzz_axis": "along c", "isotope": "79Br", "quadrupole_coupling_size_MHz": 11.3, "highest_NQR_line_MHz": 5.66}}}, "structure": {"cell": {"a": 9.121, "c": 7.128}, "sites": [["Ca", "4d", "1/3", "2/3", 0], ["Ca", "6g", 0.2627, 0, 0.25], ["Sb", "6g", 0.6086, 0, 0.25], ["Br", "2b", 0, 0, 0]], "relaxed_in": "r²SCAN+rVV10", "starting_structure": "a guess, made by putting other elements into another crystal's structure, and relaxing or resizing it with learned potentials"}, "ground_state": {"method": "r²SCAN+rVV10", "program": "dft", "energy_above_hull_meV_per_atom": 0, "magnetic_order": "none"}, "notes_on_the_results": {"notes": ["By Löwdin's projections, Br's p orbital along the axis of Vzz holds 1.80 electrons, and the two across it 1.80 each on average. These counts move charge from anions to cations, so they compare only between sites with like neighbours, and to about 0.03 electron. In our tests an imbalance of under 0.2 electron followed the gradient poorly.", "The remaining notes are on the crystal's structure and ground state.", "In r²SCAN+rVV10, a gap as narrow as this crystal's is often half the real one, or less."]}, "run_times": {"this_property": ["r²SCAN+rVV10 single point with electric field gradients (18 atoms, 96 k-points): 31 s on 4 vCPUs (Intel Xeon).", "r²SCAN+rVV10 single point (18 atoms, 96 k-points): 49 s on 4 vCPUs (Intel Xeon).", "Together these used 5.3 vCPU-minutes."]}}